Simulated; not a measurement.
{"formula": "CaLa2Ir", "space_group": "R-3m", "property": "electric field gradients and quadrupole couplings", "method": {"name": "r²SCAN", "program": "dft", "known_error": "These runs use's own PAW data, which differ from the ground state's."}, "notes": ["The gradients are for atoms at rest. Vzz is the tensor's principal value of largest size. A coupling is the size of eQVzz/h, for the isotope's tabulated quadrupole moment Q (Stone, IAEA, INDC(NDS)-0833, 2021).", "Spin–orbit coupling is left out, which can move the gradients at and beside Ir. In our tests it moved some heavy elements' by next to nothing, and Bi's in Bi₂Se₃ by over half."], "caution": "Some of these results are doubtful; see the notes after them.", "structure": {"cell": {"a": 4.182, "c": 30.202}, "sites": [["Ca", "3a", 0, 0, 0], ["La", "6c", 0, 0, 0.2174], ["Ir", "3b", 0, 0, 0.5]], "relaxed_in": "r²SCAN", "starting_structure": "a calculated one from the Alexandria database"}, "values": {"sites": {"Ca": {"Vzz_1e21_V_per_m2": 0.17, "asymmetry": 0.0, "isotope": "43Ca", "quadrupole_coupling_size_MHz": 0.17, "highest_NQR_line_MHz": 0.036}, "La": {"Vzz_1e21_V_per_m2": 0.16, "asymmetry": 0.0, "isotope": "139La", "quadrupole_coupling_size_MHz": 0.813, "highest_NQR_line_MHz": 0.174}, "Ir": {"Vzz_1e21_V_per_m2": -3.23, "asymmetry": 0.0, "Vzz_axis": "along c", "isotope": "191Ir", "quadrupole_coupling_size_MHz": 63.8, "highest_NQR_line_MHz": 31.9}}}, "ground_state": {"method": "r²SCAN", "program": "dft", "energy_above_hull_meV_per_atom": 35, "magnetic_order": null}, "notes_on_the_results": {"notes": ["At Ir, a coarser mesh of k-points changes the gradient by 5%.", "By Löwdin's projections in the DFT code, Ir's d orbitals hold 8.13 electrons, and dxy + dx²−y² − (dxz + dyz)/2 − dz² is −0.02, with z along the axis of Vzz. These counts move charge from anions to cations, so they compare only between sites with like neighbours, and to about 0.03 electron. A positive imbalance makes Vzz more positive, but uneven p orbitals, which aren't counted, often outweigh it.", "The gradient at Ir is less sure than the known error says.", "At Ca and La, a coarser mesh of k-points may change the gradient by up to a quarter, or by 0.04 × 10²¹ V/m² where it is small.", "The remaining notes are on the crystal's structure and ground state.", "Another structure of this formula, one from Alexandria in space group R3m, lies 8 meV per atom below the crystal."]}, "run_times": {"this_property": ["r²SCAN single point with electric field gradients (4 atoms, 7,744 k-points): 3.2 min on 4 vCPUs (Intel Xeon).", "r²SCAN single point with electric field gradients on a coarser k-mesh as a check (4 atoms, 3,267 k-points): 35 s on 4 vCPUs (Intel Xeon).", "r²SCAN single point (4 atoms, 1,728 k-points): 29 s on 4 vCPUs (AMD EPYC).", "Together these used 17 vCPU-minutes."]}}